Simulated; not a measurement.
{"formula": "GeSiO4", "space_group": "P3_121", "property": "spin–orbit splittings at the band edges", "method": {"name": "r²SCAN with spin–orbit coupling", "program": "dft", "known_error": "In our tests on 11 semiconductors with no atom heavier than tellurium, r²SCAN's split-off energies were typically 5% under the measured ones (in Carrier and Wei, arXiv:cond-mat/0403409), while its gaps are usually too narrow, and its spin splittings have had only one test against measurement (Sakano et al., arXiv:1205.3005)."}, "notes": ["The bands, and so the gap, were made self-consistent with spin–orbit coupling, with no atom moved.", "The remaining notes are on the crystal's structure and ground state.", "The gap in r²SCAN is typically 20 to 30% too narrow, by our tests."], "structure": {"cell": {"a": 4.95, "c": 11.063}, "sites": [["Ge", "3a", 0.4577, 0, "1/3"], ["Si", "3b", 0.4588, 0, "5/6"], ["O", "6c", 0.1063, 0.7015, 0.2791], ["O", "6c", 0.1254, 0.7195, 0.7867]], "relaxed_in": "r²SCAN", "starting_structure": "an ordered model of a disordered alloy, made by putting other elements into a structure from the Materials Project or the Crystallography Open Database and relaxing it with the learned potential PET-OMat"}, "values": {"r²SCAN_gap_without_the_coupling_eV": 5.27, "r²SCAN_gap_with_the_coupling_eV": 5.27, "valence_top_at": "K", "conduction_bottom_at": "Γ", "valence_spin_splitting_meV": 0, "conduction_spin_splitting_meV": 0, "conduction_spin_splitting_coefficient_α_eV_Å": "under 0.05"}, "ground_state": {"method": "r²SCAN", "program": "dft", "energy_above_hull_meV_per_atom": 41, "magnetic_order": "none"}, "notes_on_the_results": {"notes": ["Without the coupling, neither edge is a threefold level that lies clear of the other bands, so no split-off energy is given.", "Spins at the valence edge: the band's two branches lie within 1 meV of each other. The edge is a valley away from the k-points at which time reversal makes them meet, so it has no linear coefficient.", "Spins at the conduction edge: the band's two branches lie within 1 meV of each other. Near Γ they have no splitting that is linear in k, or one with a coefficient under 0.05 eV Å."]}, "run_times": {"this_property": ["r²SCAN+SOC single point with band energies (18 atoms, 50 k-points, with a search for the band edges over many further k-points): 32 s on 16 vCPUs (AMD EPYC)."]}}